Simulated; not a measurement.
{"formula": "Cr(PO4)F", "space_group": "C2/c", "property": "Bader charges", "method": {"name": "r²SCAN+U (U = 1 eV on Cr), with Bader's analysis of the density", "program": "our DFT code", "known_error": "In our tests on over 100 crystals, our DFT code's and VASP's mean charges of an element differed by 0.01 e in the median, and by about 0.3 e at most, in perchlorates, where our DFT code's match a calculation with all the electrons."}, "notes": ["A Bader charge is not an oxidation state: in a salt it's usually smaller, and in an alloy it also counts how the atoms share the space.", "Our own script averages the atoms' charges, and gives any maximum of the density on a bond between two like atoms of a non-metal or metalloid to those atoms.", "The remaining notes are on the crystal's structure and ground state.", "r²SCAN+U can choose the wrong magnetic order, or give one to a crystal that really has none."], "structure": {"cell": {"a": 6.629, "b": 7.761, "c": 7.128, "beta": 117.02}, "sites": [["Cr", "4a", 0, 0, 0], ["P", "4e", 0, 0.3295, 0.25], ["O", "8f", 0.083, 0.2177, 0.1201], ["O", "8f", 0.1928, 0.4434, 0.4022], ["F", "4e", 0, 0.9121, 0.25]], "relaxed_in": "r²SCAN+U (U = 1 eV on Cr)", "starting_structure": "a calculated one from the Alexandria database"}, "values": {"mean_charges_e": {"Cr": 2.23, "P": 3.9, "O": -1.37, "F": -0.67}, "mean_basin_volumes_Å3": {"Cr": 6.7, "P": 2.7, "O": 14.9, "F": 12.5}}, "ground_state": {"method": "r²SCAN+U", "program": "our DFT code", "energy_above_hull_meV_per_atom": 45, "magnetic_order": "ferromagnetic"}, "notes_on_the_results": {"notes": ["The remaining notes are on the crystal's structure and ground state.", "In our tests on oxides of tetravalent or pentavalent Cr, so narrow a gap in r²SCAN with a U was typically a quarter of HSE06's. So it may be several times too narrow, though the only one that we could set against measurement was too wide."]}, "run_times": {"this_property": ["Our DFT code, r²SCAN+U single point with Bader charges (14 atoms, 288 k-points, spin-polarised): 28 s on 16 vCPUs (AMD EPYC)."]}}